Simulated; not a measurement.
{"formula": "Co3SnN", "space_group": "Fd-3m", "property": "Mössbauer parameters", "of": {"nucleus": "119Sn"}, "method": {"name": "r²SCAN", "program": "dft", "known_error": "In our tests its isomer shifts missed 27 measured ones by 0.12 mm/s on average, and its splittings were typically a quarter off, and too large for tin(II)."}, "notes": ["The parameters are for atoms at rest. Velocities are for the γ ray of 23.87 keV. The splitting has the sign of eQVzz, for the excited level's tabulated quadrupole moment Q of −132 mb (Stone, IAEA, INDC(NDS)-0833, 2021).", "The hyperfine field rests on the calculated magnetic order, leaves out its orbital and dipolar parts, and isn't given as a value. At Sb in Pd₂MnSb it was 15% too large (Phys. Rev. C 13, OSTI 7362589).", "The isomer shift is against CaSnO₃ or SnO₂, from the density at the nucleus by a straight line that is fitted to the measured shifts of 27 sites. How well it ranks similar crystals hasn't been tested.", "Spin–orbit coupling is left out, which can move the gradients at and beside Sn. In our tests it moved some heavy elements' by next to nothing, and Bi's in Bi₂Se₃ by over half.", "The gradients are those of the magnetic state, whose order, uneven filling of the orbitals or slight distortion can give a site a gradient or an asymmetry that the structure's symmetry forbids.", "The remaining notes are on the crystal's structure and ground state.", "A non-collinear magnetic order, of which none was calculated, may be lower.", "r²SCAN can give a metal moments that are too large, or that the real one lacks, and can choose the wrong order.", "r²SCAN puts the magnetic metals Cr, Fe and Co too low in energy beside many of their compounds, so this crystal's energy above the hull may be too high."], "caution": "The crystal's structure or ground state is in some doubt; see the notes after the results.", "values": {"sites": {"Sn": {"isomer_shift_mm_per_s": 1.89, "quadrupole_splitting_mm_per_s": -3.16, "Vzz_1e21_V_per_m2": 38.1, "asymmetry": 0.04, "Vzz_axis": "along ⟨111⟩", "contact_hyperfine_field_T": null}}}, "structure": {"origin_choice": 2, "cell": {"a": 9.965}, "sites": [["Co", "48f", 0.4364, 0.125, 0.125], ["Sn", "16c", 0, 0, 0], ["N", "16d", 0.5, 0.5, 0.5]], "relaxed_in": "r²SCAN", "starting_structure": "a calculated one from the Open Quantum Materials Database"}, "ground_state": {"method": "r²SCAN", "program": "dft", "energy_above_hull_meV_per_atom": 42, "magnetic_order": "antiferromagnetic"}, "notes_on_the_results": {"notes": ["At Sn the calculation gives a contact hyperfine field of zero.", "By Löwdin's projections, Sn's valence shell holds 1.52 s and 2.82 p electrons, of which the p orbital along the axis of Vzz holds 0.70 electrons, and the two across it 1.06 each on average. These counts move charge from anions to cations, so they compare only between sites with like neighbours, and to about 0.03 electron. In our tests such counts followed large changes of a gradient, but not always those of about 10%. In a few test crystals an s electron was worth about +3.6 mm/s of shift, and a p electron −0.4.", "The remaining notes are on the crystal's structure and ground state.", "In its magnetic order, a distortion strains the crystal by up to 0.3% and shifts atoms by up to 0.01 Å, which is averaged out in the structure that is given."]}, "run_times": {"this_property": ["r²SCAN single point with electric field gradients, 2 runs (20 atoms, spin-polarised): 1.7 min (7×7×7 k-mesh) and 4.2 min (9×9×9 k-mesh) on 16 vCPUs (AMD EPYC).", "r²SCAN single point (20 atoms, 7×7×7 k-mesh, spin-polarised): 4.1 min on 16 vCPUs (Intel Xeon).", "Together these used 2.7 vCPU-hours."]}}